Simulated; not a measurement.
{"formula": "Cs2SnOS2", "space_group": "C2/m", "property": "band gap", "method": {"name": "HSE06, without phonons or spin–orbit coupling, but for the values that name the coupling", "program": "dft", "known_error": "In our tests on 150 semiconductors to which it gave 1 to 4 eV, HSE06 missed the measured gap by 0.3 eV on average, and was up to about 1 eV too narrow in ionic ones."}, "notes": ["The change that spin–orbit coupling makes to the gap is from HSE06 made self-consistent with it.", "Coordinates of k are in the reciprocal axes of the conventional cell."], "values": {"band_gap_eV": 3.5, "gap_type": "direct", "valence_top_at": "Γ", "conduction_bottom_at": "Γ", "least_direct_gap_eV": 3.5, "band_gap_with_spin_orbit_eV": 3.5, "gap_type_with_spin_orbit": "indirect, but nearly direct", "least_direct_gap_with_spin_orbit_eV": 3.51}, "structure": {"cell": {"a": 14.793, "b": 7, "c": 10.118, "beta": 131.41}, "sites": [["Cs", "4i", 0.0582, 0, 0.2966], ["Cs", "4i", 0.3154, 0, 0.199], ["Sn", "4i", 0.3798, 0, 0.8171], ["O", "4g", 0, 0.3021, 0], ["S", "4i", 0.1994, 0, 0.7613], ["S", "4i", 0.3768, 0, 0.5838]], "relaxed_in": "r²SCAN+rVV10", "starting_structure": "a calculated one, made by putting other elements into a structure from the Materials Project or the Crystallography Open Database and relaxing it with the learned potential PET-OMat"}, "ground_state": {"method": "r²SCAN+rVV10", "program": "dft", "energy_above_hull_meV_per_atom": 80, "band_gap_eV": 2.79, "band_gap_with_spin_orbit_eV": 2.79, "magnetic_order": "none"}, "notes_on_the_results": {"notes": ["The valence bands are as high at the zone-boundary point k = (1, 0, 0), to within 0.01 eV."]}, "run_times": {"this_property": ["HSE06 single point with band energies (12 atoms, 30 k-points, bands at 4 k-points): 10 s on 16 vCPUs (AMD EPYC).", "HSE06 single point (12 atoms, 16 k-points): 13 s on 16 vCPUs (Intel Xeon).", "HSE06+SOC single point (12 atoms, 16 k-points): 1.9 min on 16 vCPUs (Intel Xeon).", "Together these used 36 vCPU-minutes."]}}